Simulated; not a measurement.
{"material": "amorphous Sc₂O₃", "defect": "Zr in place of Sc", "method": "These results are calculated by density functional theory, in the hybrid HSE06 unless a key names another functional. The film is modelled by 6 periodic cells, with no surface, which were chosen from 11 for a low energy and a wide gap. First the learned potential PET-MAD-S 1.6 quenched them from the melt at about 300 K/ps, with springs to keep hot anions from pairing. r²SCAN then aged each by keeping whichever of over 100 local disturbances lowered it, and r²SCAN+rVV10 relaxed it to zero stress. Plain r²SCAN then relaxed its atoms once more. Each site is a random Sc atom of a cell. The film only relaxes about the defect, and isn't melted or annealed with it, so an impurity that was there during growth may be bonded otherwise. Our plane-wave PAW DFT code relaxed each charge at fixed volume and spin, first in r²SCAN (500 eV) from distorted starts and from the neighbouring charges' structures, and then in HSE06 (450 eV) from the best of those, at Γ. Spin–orbit coupling and zero-point motion are left out. Charged cells have Kumagai and Oba's correction, and vertical levels that of Gake et al., both in our own code, with the film's dielectric constants from perturbation theory in r²SCAN, at Γ in one to three of its cells.", "known_error": "In our tests, mostly on vacancies, H and main-group guests in oxides and nitrides, a site's thermodynamic level in HSE06 moved by 0.05 eV in VASP at the same structures (root mean square), by 0.2 in a cell four times as large, and by 0.2 with 60% more starts, which moved a mean of six sites by 0.1. Most hardly moved, and a few by 1 eV or more. Those starts moved HSE06's vertical levels by 0.4 eV, and formation energies in both HSE06 and r²SCAN by 0.2, apart from two sites in Si₃N₄. Where we compared them, HSE06's gaps of such cells lay from about 1.5 eV under measured ones (SiO₂ and AlN) to about 1 over (Nb₂O₅), so whether a level near an edge is in a real film's gap isn't settled.", "check_against_measurements": "In HSE06, eleven vertical levels in amorphous oxides were 0.9 eV from measured absorption, photoemission and detrapping energies (root mean square), which misses our bar of 0.6, though an absorption also has the attraction that these leave out. The error in a change was 1.2 eV, against 2.1 for predicting none. HSE06's thermodynamic levels in two silicate glasses failed against redox potentials in melts: under 80% of pairs were in order, and changes were worse than predicting none. A melt compensates each charge and these cells don't, and the errors follow the defect's charge, by about 1 eV for each unit.", "definitions": "A level is the Fermi level at which two relaxed charges are equal in energy, whatever barrier lies between them. A vertical level keeps the atoms of its first charge, and has no attraction between electron and hole. Each method's edges are its own highest filled and lowest empty levels of the same cell with nothing added. They can be tail states, and they and the film's own traps can lie on the miscoordinated atoms that a fast quench leaves. U is the level at which a charge gains an electron less that at which it loses one. It is given only at sites where every carrier is on or beside the defect, and the spin on the Zr changes in both steps with no bond between anions made or broken, so its mean needn't be the difference of the mean levels. A carrier counts as spread if under about half of it lies in a sphere of 15 atoms' volume. So small a cell can't hold a shallow, hydrogen-like state. A state with no unpaired electron is spin-restricted. Each method has its own state of each charge, which is the lowest that it found, except that one with a spread carrier has to be 0.7 eV lower to count, and one with a carrier trapped elsewhere 0.5 eV. Charges that weren't tried can be lower, as the film itself can trap further carriers. A bond is any contact within 0.45 Å of the covalent radii's sum that no third atom bridges at over 80°. Formation energies have the Fermi level at the method's own valence edge, and exchange atoms with ω-Zr and hcp Sc. They leave out what the glass itself gained, where undoing the defect shows a gain. If the Zr held all the change, its formal valence would be the charge plus 3. An atom's spin or share is that in its Voronoi cell.", "charges_tried": ["+1", "0", "−1"], "site": "1 of 6", "place_angstrom": [9.84, 8.84, 7.05], "bonds_of_the_Sc_that_was_there_in_r2scan": "O at 2.03, O at 2.09, O at 2.15, O at 2.17, O at 2.25, O at 2.38, O at 2.39 Å", "the_host_cells_atoms_by_number_of_bonds_in_r2scan": {"O": {"3": 4, "4": 51, "5": 8}, "Sc": {"5": 5, "6": 28, "7": 9}}, "structure_before_relaxing_made_from_the_r2scan_host": {"lattice_angstrom": [[10.587, -0.174, -0.213], [-0.176, 10.63, -0.289], [-0.214, -0.291, 10.99]], "positions_angstrom": {"O1": [7.48, 3.01, 3.2], "O2": [3.32, 0.96, 7.5], "O3": [-0.55, 3.0, 2.89], "O4": [5.88, 6.0, 7.72], "O5": [9.11, 4.94, 4.16], "O6": [10.63, 7.21, -0.68], "O7": [1.96, 3.74, 3.18], "O8": [6.01, 0.62, 4.4], "O9": [0.87, 6.06, 4.44], "O10": [5.99, 0.37, 7.21], "O11": [0.23, 1.88, 7.98], "O12": [7.01, 1.21, 1.12], "O13": [8.42, 7.66, 8.18], "O14": [2.43, 4.16, 0.59], "O15": [3.97, 6.04, 3.98], "O16": [9.09, 2.67, 5.72], "O17": [1.48, 0.94, 2.59], "O18": [4.4, 0.67, 1.98], "O19": [3.49, 9.2, 10.51], "O20": [4.55, 3.31, 3.71], "O21": [0.5, -0.66, 5.64], "O22": [2.6, 6.56, 9.96], "O23": [5.33, 4.01, 9.64], "O24": [2.89, 8.97, 2.22], "O25": [9.31, 7.38, 5.75], "O26": [5.19, 6.77, 10.14], "O27": [-0.22, 4.79, 1.1], "O28": [3.44, 3.02, 5.84], "O29": [7.9, 5.2, 9.62], "O30": [2.44, 8.06, 5.37], "O31": [6.29, 8.31, 6.71], "O32": [7.9, 6.44, 2.11], "O33": [9.21, 9.9, 1.28], "O34": [9.3, -0.58, 9.27], "O35": [10.46, 4.31, 9.16], "O36": [2.51, 6.45, 1.64], "O37": [7.63, 8.29, 3.86], "O38": [5.74, 8.94, 1.67], "O39": [5.2, 6.13, 1.6], "O40": [1.0, 9.9, 7.99], "O41": [2.87, 3.74, 8.76], "O42": [10.04, 1.95, 0.08], "O43": [3.47, 8.77, 7.67], "O44": [2.17, 1.66, -0.06], "O45": [3.41, 0.31, 4.92], "O46": [8.41, 10.31, 6.4], "O47": [7.67, 4.02, 0.64], "O48": [0.85, 4.42, 6.59], "O49": [7.68, 2.36, 9.05], "O50": [4.76, 1.13, 10.14], "O51": [6.19, 9.74, 9.3], "O52": [3.43, 5.86, 6.79], "O53": [4.94, 3.3, 1.1], "O54": [5.1, 8.5, 4.46], "O55": [0.17, 8.19, 3.0], "O56": [0.59, 7.31, 7.88], "O57": [0.76, 9.56, 10.6], "O58": [7.57, 7.7, 10.86], "O59": [9.23, 0.4, 3.84], "O60": [1.06, 2.11, 5.28], "O61": [6.05, 3.31, 6.33], "O62": [6.46, 5.66, 4.92], "O63": [8.41, 4.9, 7.05], "Sc64": [0.43, 0.69, 9.72], "Sc65": [6.79, 9.69, 5.19], "Sc66": [2.12, 2.69, 7.25], "Sc67": [1.84, 8.38, 9.21], "Sc68": [9.62, 8.96, -0.51], "Sc69": [0.35, 4.0, 4.53], "Sc70": [4.34, 7.64, 6.19], "Sc71": [6.87, 6.0, 0.25], "Sc72": [2.42, 10.6, 0.84], "Sc73": [9.07, 3.46, 10.37], "Sc74": [7.63, 3.8, 5.05], "Sc75": [2.07, 7.37, 3.38], "Sc76": [7.68, 0.33, 8.44], "Sc77": [1.48, 6.38, 6.34], "Sc78": [4.59, -0.18, 8.61], "Sc79": [3.7, 4.7, 2.22], "Sc80": [9.48, 6.92, 3.88], "Sc81": [7.75, 8.57, 1.82], "Sc82": [3.38, 2.72, 10.42], "Sc83": [9.91, 3.48, 7.35], "Sc84": [4.92, 1.54, 5.99], "Sc85": [3.99, 7.6, 0.64], "Sc86": [2.63, 2.05, 4.07], "Sc87": [4.37, 9.93, 3.23], "Sc88": [5.88, 6.88, 3.39], "Sc89": [9.96, 0.89, 5.66], "Sc90": [6.76, 4.19, 8.17], "Sc91": [5.75, 2.14, 2.66], "Sc92": [8.86, 1.32, 2.06], "Sc93": [1.0, 2.92, 1.47], "Sc94": [9.56, 6.1, 8.72], "Sc95": [1.3, 5.83, 0.1], "Sc96": [4.56, 4.62, 5.35], "Sc97": [8.75, 4.43, 2.25], "Sc98": [5.46, 10.43, 0.2], "Sc99": [2.15, 9.95, 6.21], "Sc100": [6.19, 2.47, 10.73], "Sc101": [4.03, 5.48, 8.83], "Sc102": [7.51, 6.69, 6.39], "Sc103": [6.52, 7.75, 8.96], "Sc104": [0.09, 10.14, 3.21], "Zr105": [9.84, 8.84, 7.05]}}, "gap_in_hse06_ev": 5.59, "gap_in_r2scan_ev": 4.3, "levels": [{"charges": "+1/0", "above_valence_edge_in_hse06_ev": 4.76, "below_conduction_edge_in_hse06_ev": 0.83, "above_valence_edge_in_r2scan_ev": 3.89}, {"charges": "0/−1", "above_valence_edge_in_hse06_ev": 5.03, "below_conduction_edge_in_hse06_ev": 0.56, "above_valence_edge_in_r2scan_ev": 4.2}], "vertical_levels": [{"from_charge": "+1", "to_charge": "0", "above_valence_edge_in_hse06_ev": 5.6, "below_conduction_edge_in_hse06_ev": -0.01, "notes_on_hse06": ["Here it lies within the conduction band."]}, {"from_charge": "0", "to_charge": "+1", "above_valence_edge_in_hse06_ev": 3.66, "below_conduction_edge_in_hse06_ev": 1.93}, {"from_charge": "−1", "to_charge": "0", "above_valence_edge_in_hse06_ev": 4.08, "below_conduction_edge_in_hse06_ev": 1.51}], "u_by_charge_in_hse06_ev": {"0": 0.27}, "gained_by_the_glass_itself_in_hse06_ev": 0.02, "states_in_hse06": [{"charge": "+1", "unpaired_electrons": 0, "lowest_of_the_charges_tried_at_fermi_levels": "below 4.76 eV", "formation_energy_in_r2scan_ev": -2.45, "correction_included_in_hse06_ev": 0.18, "bonds_of_the_added_Zr": "O at 2.04, O at 2.07, O at 2.13, O at 2.16, O at 2.21, O at 2.26, O at 2.30 Å", "unpaired_electrons_tried_in_either_method": [0], "starts": {"HSE06": 1, "r²SCAN": 9}, "largest_force_ev_per_angstrom": 0.027, "relaxed_positions_of_atoms_that_moved_over_0.15_angstrom": {"O42": [10.15, 2.01, -0.13], "O59": [9.17, 0.36, 3.99], "Sc92": [8.67, 1.34, 2.35]}}, {"charge": "0", "unpaired_electrons": 1, "carriers": "on or beside the defect", "lowest_of_the_charges_tried_at_fermi_levels": "above 4.76 eV and below 5.03 eV", "formation_energy_in_r2scan_ev": 1.44, "bonds_of_the_added_Zr": "O at 2.09, O at 2.09, O at 2.16, O at 2.20, O at 2.25, O at 2.30, O at 2.41 Å", "atoms_with_most_spin": [{"atom": "Zr105", "spin": 0.36}, {"atom": "Sc67", "spin": 0.17, "from_the_added_atom_angstrom": 3.1, "bonds": "O at 2.11, O at 2.12, O at 2.13, O at 2.14, O at 2.30, O at 2.41, O at 2.67 Å"}, {"atom": "Sc68", "spin": 0.13, "from_the_added_atom_angstrom": 3.3, "bonds": "O at 2.03, O at 2.06, O at 2.08, O at 2.12, O at 2.14, O at 2.70 Å"}], "unpaired_electrons_tried_in_either_method": [1], "starts": {"HSE06": 2, "r²SCAN": 10}, "largest_force_ev_per_angstrom": 0.019, "relaxed_positions_of_atoms_that_moved_over_0.15_angstrom": {"O42": [10.13, 2.01, -0.06], "Sc67": [1.57, 8.3, 9.33], "Sc92": [8.73, 1.33, 2.26]}}, {"charge": "−1", "unpaired_electrons": 0, "carriers": "on or beside the defect", "lowest_of_the_charges_tried_at_fermi_levels": "above 5.03 eV", "formation_energy_in_r2scan_ev": 5.64, "correction_included_in_hse06_ev": -0.01, "bonds_of_the_added_Zr": "O at 2.09, O at 2.12, O at 2.15, O at 2.25, O at 2.27, O at 2.28, O at 2.57 Å", "other_minima": [{"uncorrected_energy_over_this_in_hse06_ev": 0.0, "unpaired_electrons": 2, "carriers": "some trapped elsewhere in the film"}], "unpaired_electrons_tried_in_either_method": [0, 2], "starts": {"HSE06": 2, "r²SCAN": 13}, "largest_force_ev_per_angstrom": 0.021, "relaxed_positions_of_atoms_that_moved_over_0.15_angstrom": {"O6": [10.75, 7.22, -0.58], "O33": [9.13, 9.99, 1.37], "O42": [10.18, 2.06, -0.13], "O43": [3.56, 8.81, 7.53], "O56": [0.55, 7.17, 7.78], "O57": [0.68, 9.67, 10.73], "O59": [9.15, 0.37, 4.03], "Sc67": [1.46, 8.27, 9.35], "Sc92": [8.65, 1.32, 2.38], "Zr105": [9.82, 8.81, 7.25]}}]}